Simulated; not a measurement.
{"formula": "BaPdGa4", "space_group": "Pmma", "property": "optical response and colour of a metal", "method": {"name": "r²SCAN", "program": "dft", "known_error": "In our tests on 21 metals, its reflectance near 633 nm missed the measured one by 4 percentage points in the median, but by 19 to 28 in copper, TiN and AuAl₂, and in an earlier test by 38 in VN."}, "notes": ["The spectrum is that of independent particles, without local fields or spin–orbit coupling. The free electrons' damping isn't calculated, but taken as 0.1 eV. The transitions between bands are smeared by 0.1 eV, and their lifetimes, which would smooth peaks and dips, are left out.", "A reflectance is a flat surface's at normal incidence, and the colour is that of its mirror reflection in daylight. They and ε are means over polarisations. The film is free-standing and has that mean ε, and the sunlight is AM1.5G. The sphere is far smaller than the wavelength, and a value for a range is a mean over photon energy. The dip is the lowest clear local minimum from 390 to 750 nm, and its place is only rough.", "The lowest plasmon is taken as the first energy at which ε₁ rises through zero with an ε₂ under 2, or under 5 if that zero is sharp. The strongest peak of energy loss can lie far higher. Over 8 eV ε₁ often grazes zero, so the plasmon can be many eV wide, and another zero could have counted. Its energy hasn't been tested against measurement."], "structure": {"cell": {"a": 7.889, "b": 4.145, "c": 7.958}, "sites": [["Ba", "2e", 0.25, 0, 0.4016], ["Pd", "2e", 0.25, 0, 0.8282], ["Ga", "2a", 0, 0, 0], ["Ga", "2f", 0.25, 0.5, 0.063], ["Ga", "4j", 0.0615, 0.5, 0.7415]], "relaxed_in": "r²SCAN", "starting_structure": "a guess, made by putting other elements into a known structure and scaling its cell"}, "values": {"unscreened_plasma_energy_of_free_electrons_eV": 4.45, "least_unscreened_plasma_energy_over_polarisations_eV": 3.91, "polarisation_of_plasmon_and_onset": "along b", "lowest_plasmon_eV": 12.12, "interband_onset_eV": null, "reflectance_percent": {"450 nm": 62, "550 nm": 59, "633 nm": 55, "650 nm": 56}, "permittivity_at_633_nm": {"ε1": -1.7, "ε2": 22}, "dip_in_reflectance": {"wavelength_nm": 620, "reflectance_percent": 55}, "interband_ε2": {"0.5 eV": 47, "0.75 eV": 30, "1 eV": 30, "1.25 eV": 31, "1.5 eV": 29, "2 eV": 22, "3 eV": 14, "5 eV": 5.6}, "plasmonic_quality_−ε1/ε2_at_633_nm": 0.08, "colour_CIELAB": {"L*": 81, "a*": -2, "b*": -3, "C*": 4}, "sunlight_absorbed_by_an_opaque_piece_percent": 39, "daylight_through_a_10_nm_film_percent": 19, "width_of_hyperbolic_range_eV": 0.0, "absorption_of_a_small_sphere_in_water_um2_per_um3": {"400 to 700 nm": 13, "700 to 1350 nm": 5.1}, "mean_interband_ε2_from_800_to_2500_nm": 32}, "ground_state": {"method": "r²SCAN", "program": "dft", "energy_above_hull_meV_per_atom": 96, "magnetic_order": "none"}, "notes_on_the_results": {"notes": ["The free electrons' plasma energy is 4.45 eV (4.5 along a, 4.9 along b and 3.9 along c). The plasmon is given for light polarised along b, where the crystal conducts best. That polarisation's ε₁ first rises through zero at 1.52 eV, but with an ε₂ of 21 that is too damped to count as a plasmon. The lowest zero that is sharp, or has little loss, is the plasmon at 12.12 eV.", "For light polarised along b, the ε₂ of the transitions between bands is already over 1 at 0.3 eV, the lowest energy that is looked at, so no onset is given. A clear window, in which it stays under 1 just above the plasmon, is looked for only where the plasmon lies under 5 eV.", "At 633 nm, by axis, ε is −13 + 29i along a, 5.0 + 18i along b and 3.1 + 18i along c. Depending on the polarisation, it reflects 69% along a, 48% along b and 49% along c, a contrast of 20 points by the unrounded values.", "The absorption of a small sphere of it in water has no strong, clear peak between 0.5 and 5 eV, but rises to 96 μm² per μm³ by 5 eV. The sphere's plasmon needs ε₁ near −3.5 and a small ε₂.", "From 1.51 eV to 2.39 eV, ε₁ is negative for one polarisation and positive for another, and that is the widest of several such stretches. But to count as hyperbolic it has to be larger in size than ε₂ in both, and no such range is 0.05 eV wide. Within that stretch it comes nearest at 2.04 eV, where ε is −13 + 28i along a, 6.5 + 20i along b and 4.4 + 19i along c."]}, "run_times": {"this_property": ["r²SCAN single point with independent-particle optics (12 atoms, 224 k-points, 112-point k-mesh for the optics, 176 bands, k·p interpolation between the k-points): 5.0 min on 4 vCPUs (Intel Xeon)."]}}